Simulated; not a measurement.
{"formula": "BiRhS", "space_group": "P2_13", "property": "Seebeck coefficient against doping and temperature", "of": {"carriers": "holes"}, "method": {"name": "Boltzmann equation at a constant relaxation time, on r²SCAN's bands with spin–orbit coupling", "program": "The DFT code and BoltzTraP2 26.3.1", "known_error": "In our tests on 18 doped crystals with gaps under 1 eV in r²SCAN, it missed 76 measured coefficients by 24 μV/K in the median, and nine in ten by under 100."}, "notes": ["BoltzTraP2 interpolated the bands from 251 k-points that symmetry leaves distinct, and misses further points near the edges by about 3 meV.", "The undoped values hang on the gap, and the coefficient above all on the assumption that electrons and holes have the same relaxation time. At 300 K they hold only for a perfect crystal, since a real one's defects can outnumber so few carriers.", "Each mass is that of one parabolic band with as many holes and the same conductivity or Seebeck coefficient. Those are of the holes alone, and count the undoped crystal's own among them.", "While one sign of carrier conducts, the coefficient depends on how the relaxation time changes with energy, and not on its length. The second set of values has scattering in proportion to the density of states, which in doped crystals missed measurements by more, nearly always falling short, and sometimes had the wrong sign.", "The highest power factor is sought among the dopings of 10¹⁷ to 10²¹ per cm³ that give the coefficient the carriers' own sign, and leave the Fermi level within 0.5 eV of the gap.", "Doping only moves the Fermi level in the static crystal's bands, which is crude at 10²¹ per cm³. Phonon drag and polarons are left out, and whether the crystal can be so doped or so heated isn't calculated.", "The remaining notes are on the crystal's structure and ground state.", "Without spin–orbit coupling, the gap in r²SCAN of a compound of Pb, Bi or Po can be far wider than the real one, as it is in PbTe and Bi₂Te₃.", "With spin–orbit coupling a gap in r²SCAN is usually too narrow, so it needn't be nearer the real one than the gap without."], "caution": "Some of these results are doubtful; see the notes after them.", "values": {"net_doping_per_cm3": [1e+18, 1e+19, 1e+20, 1e+21], "seebeck_coefficient_microvolt_per_K": {"300 K": [538, 342, 161, 49], "600 K": [243, 390, 246, 90], "900 K": [110, 157, 264, 121]}, "seebeck_coefficient_with_scattering_by_density_of_states_microvolt_per_K": {"300 K": [479, 284, 109, -1], "600 K": [369, 353, 180, 27], "900 K": [230, 243, 216, 57]}, "conductivity_over_relaxation_time_1e18_per_ohm_m_s": {"300 K": [0.063, 0.63, 6.0, 44], "600 K": [0.26, 0.61, 5.2, 39], "900 K": [1.8, 1.9, 4.7, 33]}, "undoped_seebeck_coefficient_microvolt_per_K": {"300 K": 368, "600 K": 184, "900 K": 104}, "undoped_seebeck_coefficient_with_scattering_by_density_of_states_microvolt_per_K": {"300 K": 667, "600 K": 354, "900 K": 228}, "undoped_conductivity_over_relaxation_time_1e18_per_ohm_m_s": {"300 K": 0.0011, "600 K": 0.24, "900 K": 1.8}, "undoped_carriers_of_each_sign_per_cm3": {"300 K": 1.2e+16, "600 K": 3.2e+18, "900 K": 2.8e+19}, "fermi_level_below_the_valence_band_top_eV": {"300 K": [-0.1, -0.04, 0.04, 0.2], "600 K": [-0.19, -0.13, -0.01, 0.18], "900 K": [-0.18, -0.17, -0.07, 0.15]}, "conductivity_mass_in_electron_masses": {"300 K": [0.44, 0.45, 0.47, 0.64], "600 K": [0.52, 0.53, 0.54, 0.73], "900 K": [0.65, 0.65, 0.67, 0.85]}, "seebeck_mass_in_electron_masses": {"300 K": [1.4, 1.4, 1.5, 1.6], "600 K": [1.5, 1.5, 1.5, 1.6], "900 K": [1.5, 1.6, 1.6, 1.5]}, "highest_power_factor_over_relaxation_time_1e10_W_per_m_K2_s": {"300 K": 16, "600 K": 39, "900 K": 54}, "doping_at_that_power_factor_per_cm3": {"300 K": 2e+20, "600 K": 4e+20, "900 K": 5e+20}, "seebeck_coefficient_at_that_power_factor_microvolt_per_K": {"300 K": 129, "600 K": 153, "900 K": 166}, "gap_of_these_bands_eV": 0.45}, "structure": {"cell": {"a": 6.183}, "sites": [["Bi", "4a", 0.3723, 0.3723, 0.3723], ["Rh", "4a", 0.0205, 0.0205, 0.0205], ["S", "4a", 0.6185, 0.6185, 0.6185]], "relaxed_in": "r²SCAN", "starting_structure": "a calculated one from the Materials Project"}, "ground_state": {"method": "r²SCAN", "program": "dft", "energy_above_hull_meV_per_atom": 0, "magnetic_order": "none"}, "notes_on_the_results": {"notes": ["The undoped crystal's own electrons and holes change the coefficient by 10 μV/K or more up to 10¹⁹ per cm³ at 600 K and up to 10²⁰ at 900 K, and the second set's often at heavier doping and lower temperature too. Those values hang on the gap, and on giving electrons and holes the same relaxation time. r²SCAN usually makes a gap too narrow. HSE06 gives these bands a gap of 0.74 eV.", "The bands have a gap of 0.45 eV, against a gap of 0.59 eV without spin–orbit coupling.", "Within 0.3 eV of their top, the valence bands have maxima at a point near k = (0.37, 0, 0.33) (12 valleys, with one spin) and at a point near k = (0.37, 0, 0.33) (12 valleys, with one spin, 0.24 eV lower). Here k is in the reciprocal axes of the conventional cell. Valleys with a barrier of under 15 meV between them count as one. Where the coupling parts the spins, a valley that is named for a point may lie beside it."]}, "run_times": {"this_property": ["r²SCAN+SOC single point with band energies, 4 runs (12 atoms, 5×5×5 k-mesh): from 13 s (bands at 2 k-points) to 76 s (bands at 129 k-points) on 16 vCPUs (AMD EPYC), summing to 3.1 min.", "BoltzTraP2, band interpolation and Boltzmann transport (12 atoms, 18 bands, 251 irreducible k-points): 13 s on 4 vCPUs (AMD EPYC).", "BoltzTraP2, band interpolation and search for valleys (12 atoms, 18 bands, 251 irreducible k-points): 10 s on 4 vCPUs (AMD EPYC).", "Together these used 51 vCPU-minutes."]}}